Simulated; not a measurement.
{"material": "amorphous SiO₂/largely crystalline HfO₂ with an oxide layer of 50% Al and 50% B", "family": "dipole layers between amorphous silica and largely crystalline hafnia", "design": {"dopant": "Al", "codopant": "B", "share": 50}, "added_cations_1e14_per_cm2": {"Al": 3.63, "B": 3.63}, "method": "Learned potentials made this structure. NEP89 quenched the two films, and PET-MAD relaxed them, and then, with every mass set to 25 u, melted the middle of the stack at 5000 K, held it at 3200 K for 4.5 ps, cooled it to 1400 K in 9 ps and then to 100 K, and relaxed it. r²SCAN at 500 eV (PAW, Γ point, dipole correction) then relaxed it for up to 12 steps, towards 0.12 eV/Å. Atoms tagged 0 stayed where the potentials put them, and those tagged 2 moved as one body. The undoped stacks' and crystalline oxides' values were calculated beforehand in the DFT code, with the same PAW files. A threshold shift is the vacuum step of a blank, which is the same stack with a layer of HfO₂, less this stack's.", "check_against_measurements": "This method missed its check: for six elements, differences between mean shifts were 0.32 V off, where 0.25 was allowed and predicting no change gives 0.44. That supports a large change's direction, and not its size. The other quantities are unchecked. Measured with Al alone, in other stacks: +40 mV for each 10¹⁴/cm² (Suarez-Segovia et al., IEEE Electron Device Letters), and +0.12 V for 0.56 nm of its oxide (Zheng et al., IEEE Transactions on Electron Devices, 2022). No measured shift was compared for B.", "limits": "There is no silicon channel, gate metal or fixed charge, and the layer was put at the interface by hand. The potentials have no explicit long-range electrostatics. PET-MAD's energies favour large dipoles more than r²SCAN's do, so it probably exaggerates differences between layers. The slab's free faces can set its gap. The melt's height is fixed by an assumed volume for each oxide, which the added thickness mostly repeats.", "note": "This is one small glass. Its step scatters from glass to glass by 0.6 to 1.2 V, depending on the layer, so only the mean of many is a prediction. A state's shares are as the DFT code divides it among the atoms, and another division would give other shares.", "zero_of_the_shifts": "The blank only adds HfO₂ to HfO₂, which should shift nothing, yet its vacuum step lies 0.26 ± 0.05 V from that of the stack with no layer, for an unknown cause. So the zero of these shifts is unsure by about that much, and those from the blank were mostly more negative than the measured ones.", "threshold_shift_of_all_cells_V": {"mean": 0.003, "standard_error": 0.094, "cells": 128, "mean_from_the_stack_with_no_layer": 0.268}, "r2SCAN": {"vacuum_step_hafnia_less_silica_eV": -0.23, "slab_gap_eV": 4.143, "highest_filled_state_shares": {"O": 0.96, "Si": 0.0, "Hf": 0.04, "Al": 0.0, "B": 0.0}, "lowest_empty_state_shares": {"O": 0.6, "Si": 0.08, "Hf": 0.28, "Al": 0.03, "B": 0.02}, "threshold_shift_V": -1.14, "largest_force_left_eV_per_angstrom": 0.043, "dopants": {"Al": {"effective_coordination_number": 4.17, "oxygen_bond_angstrom": 1.807, "share_of_its_oxygens_on_Si": 0.13, "share_of_its_oxygens_on_Hf": 0.73}, "B": {"effective_coordination_number": 3.2, "oxygen_bond_angstrom": 1.397, "share_of_its_oxygens_on_Si": 0.15, "share_of_its_oxygens_on_Hf": 0.85}}, "Si_O_Si_bridges": 44, "oxygens_on_one_Si": 8, "O_O_bonds": 0}, "structure_from_the_learned_potentials": {"cell_angstrom": [10.5, 10.5, 29.0], "elements": "O O Si O O O O Si Si O O Si O O O Si O O Si Si Si O O Si O O O Si O O Si Si O O O O O Si Si O O O Si Si O O Si O O Si O O O O O O O O O Si O Si Si O O O O Si Si O O Si Hf O O O Hf Hf O O O Hf O Hf O Hf Hf O O Hf Hf O O O O Hf O O O O Hf Hf O Hf Hf O O O O O O O O O Hf Hf Hf Hf O O O O O Hf O O Hf O O O O Hf O O O Hf Hf O O O Hf O O O O O Al O B O B O O O O Al O B Al B O O O Al", "tags": "10001011101011000110110111110011001110110101000100010101111001010000100011221212111121222222212221121212211211221112122212211111111212221122122111111111111111111111", "positions_angstrom": [[9.458, 2.03, 11.234], [0.514, 7.755, 8.273], [7.578, 5.099, 6.311], [5.448, 2.96, 7.665], [0.571, 8.366, 13.29], [6.96, 9.418, 6.094], [1.421, 6.102, 14.406], [8.055, 2.803, 11.375], [2.568, 0.558, 9.67], [1.35, 4.02, 5.727], [2.828, 10.452, 11.137], [0.034, 3.964, 6.711], [1.215, 1.446, 9.814], [6.463, 0.226, 13.247], [3.249, 5.728, 5.957], [6.077, 6.374, 8.565], [7.47, 6.648, 5.737], [9.833, 6.354, 9.99], [10.248, 0.945, 10.351], [3.808, 7.034, 6.721], [4.232, 3.368, 11.606], [4.932, 4.139, 12.838], [5.039, 7.69, 5.892], [10.396, 9.814, 12.97], [0.425, 4.36, 11.129], [0.055, 10.218, 11.397], [6.905, 2.125, 10.44], [6.107, 6.842, 11.765], [6.71, 7.757, 7.998], [0.316, 5.029, 7.903], [6.645, 0.542, 10.056], [4.189, 0.24, 11.941], [4.504, 6.445, 8.095], [2.979, 3.756, 7.798], [7.593, 2.914, 12.918], [5.31, 10.441, 10.78], [8.333, 4.347, 10.902], [4.164, 3.02, 8.622], [9.584, 5.292, 11.188], [0.603, 0.362, 14.022], [4.05, 3.232, 5.474], [1.991, 5.863, 9.614], [5.555, 2.891, 6.059], [0.62, 6.785, 13.157], [9.461, 0.794, 8.905], [3.743, 1.508, 9.031], [9.966, 0.881, 7.376], [7.8, 10.259, 10.908], [0.534, 10.145, 7.063], [2.902, 4.169, 6.207], [2.411, 9.718, 8.802], [6.214, 6.416, 10.186], [6.595, 4.036, 5.547], [7.022, 5.865, 12.705], [0.008, 2.388, 7.099], [8.814, 9.608, 13.248], [6.692, 8.297, 12.151], [2.826, 4.214, 11.822], [1.843, 6.454, 12.083], [0.559, 6.25, 8.914], [9.084, 4.483, 6.146], [7.41, 9.723, 12.422], [1.488, 8.949, 7.717], [4.545, 3.716, 10.057], [8.576, 0.774, 6.566], [6.12, 1.372, 5.884], [6.996, 5.216, 7.847], [7.029, 0.372, 6.82], [1.799, 5.177, 11.047], [2.605, 8.134, 6.831], [6.599, 0.377, 8.444], [6.583, 7.89, 6.374], [3.502, 5.647, 13.553], [2.843, 5.159, 19.613], [6.505, 5.512, 23.518], [1.586, 0.264, 21.712], [9.66, 3.666, 16.245], [2.697, 9.011, 21.993], [9.748, 6.116, 12.609], [9.363, 3.762, 21.513], [7.787, 7.44, 17.837], [1.607, 5.951, 18.255], [2.818, 9.2, 19.882], [9.346, 3.864, 19.471], [4.062, 2.014, 23.482], [1.684, 1.749, 18.135], [0.11, 0.261, 23.099], [4.116, 0.265, 21.518], [9.311, 2.014, 23.473], [2.7, 2.014, 22.002], [7.947, 5.511, 21.99], [9.31, 5.517, 23.469], [6.506, 9.007, 23.518], [0.133, 3.036, 18.059], [1.254, 2.012, 23.526], [5.361, 0.258, 23.102], [4.113, 3.761, 21.518], [0.429, 0.196, 18.694], [5.067, 9.682, 15.754], [6.832, 3.76, 21.711], [6.63, 9.126, 17.146], [5.36, 7.259, 23.096], [8.612, 1.953, 19.794], [5.361, 3.76, 23.103], [7.948, 2.011, 21.995], [8.023, 5.504, 19.893], [5.567, 4.755, 18.222], [1.583, 3.762, 21.712], [4.183, 1.867, 12.078], [2.694, 2.028, 19.833], [9.36, 7.261, 21.506], [6.833, 0.26, 21.708], [0.078, 5.512, 19.532], [8.564, 9.086, 19.9], [6.695, 4.375, 13.864], [0.108, 3.762, 23.101], [4.328, 0.275, 19.452], [2.697, 5.514, 21.996], [1.252, 5.514, 23.52], [9.364, 0.266, 21.511], [4.566, 6.7, 12.239], [4.111, 7.259, 21.512], [6.505, 2.008, 23.522], [4.226, 3.649, 19.219], [5.293, 1.973, 19.368], [2.749, 7.422, 17.572], [1.89, 9.079, 18.186], [2.657, 4.163, 14.863], [0.202, 4.001, 14.619], [3.9, 7.4, 14.826], [5.64, 9.52, 18.685], [0.108, 7.261, 23.093], [0.34, 7.739, 18.416], [1.58, 7.262, 21.701], [4.063, 9.01, 23.468], [7.947, 9.011, 21.988], [6.998, 5.62, 17.297], [3.202, 3.103, 17.455], [6.831, 7.261, 21.701], [1.254, 9.009, 23.518], [9.168, 7.207, 19.415], [9.312, 9.012, 23.463], [4.061, 5.514, 23.473], [8.337, 10.487, 17.766], [5.9, 7.222, 16.288], [7.153, 0.311, 15.902], [3.644, 9.176, 14.87], [8.719, 4.684, 17.715], [8.198, 0.796, 16.66], [3.069, 0.247, 17.837], [4.982, 6.766, 15.413], [1.812, 1.554, 15.77], [7.721, 4.631, 15.556], [3.975, 10.029, 13.369], [4.803, 2.056, 15.083], [5.728, 0.588, 14.811], [0.999, 5.007, 16.554], [1.491, 0.363, 15.089], [9.211, 0.242, 19.454], [1.282, 4.76, 15.135], [2.078, 9.681, 15.508], [8.905, 1.861, 16.27], [5.106, 5.474, 14.948], [3.301, 2.694, 15.707]]}, "structure_after_r2SCAN": {"cell_angstrom": [10.5, 10.5, 29.0], "elements": "O O Si O O O O Si Si O O Si O O O Si O O Si Si Si O O Si O O O Si O O Si Si O O O O O Si Si O O O Si Si O O Si O O Si O O O O O O O O O Si O Si Si O O O O Si Si O O Si Hf O O O Hf Hf O O O Hf O Hf O Hf Hf O O Hf Hf O O O O Hf O O O O Hf Hf O Hf Hf O O O O O O O O O Hf Hf Hf Hf O O O O O Hf O O Hf O O O O Hf O O O Hf Hf O O O Hf O O O O O Al O B O B O O O O Al O B Al B O O O Al", "tags": "10001011101011000110110111110011001110110101000100010101111001010000100011221212111121222222212221121212211211221112122212211111111212221122122111111111111111111111", "positions_angstrom": [[9.525, 2.062, 11.22], [0.514, 7.755, 8.273], [7.578, 5.099, 6.311], [5.448, 2.96, 7.665], [0.714, 8.459, 13.233], [6.96, 9.418, 6.094], [1.645, 6.254, 14.307], [8.116, 2.828, 11.373], [2.572, 0.567, 9.657], [1.35, 4.02, 5.727], [2.874, 10.508, 11.128], [0.034, 3.964, 6.711], [1.236, 1.482, 9.753], [6.596, 0.207, 13.147], [3.249, 5.728, 5.957], [6.077, 6.374, 8.565], [7.47, 6.648, 5.737], [9.848, 6.373, 9.994], [10.284, 0.979, 10.319], [3.808, 7.034, 6.721], [4.275, 3.456, 11.566], [4.995, 4.269, 12.733], [5.039, 7.69, 5.892], [10.549, 9.902, 12.916], [0.477, 4.422, 11.141], [0.148, 10.25, 11.329], [6.988, 2.148, 10.41], [6.283, 6.807, 11.764], [6.71, 7.757, 7.998], [0.316, 5.029, 7.903], [6.711, 0.567, 10.047], [4.247, 0.329, 11.9], [4.504, 6.445, 8.095], [2.979, 3.756, 7.798], [7.649, 2.88, 12.909], [5.368, 10.492, 10.763], [8.4, 4.373, 10.927], [4.164, 3.02, 8.622], [9.633, 5.34, 11.228], [0.826, 0.447, 13.913], [4.05, 3.232, 5.474], [2.015, 5.871, 9.548], [5.555, 2.891, 6.059], [0.76, 6.886, 13.084], [9.461, 0.794, 8.905], [3.743, 1.508, 9.031], [9.966, 0.881, 7.376], [7.886, 10.259, 10.839], [0.534, 10.145, 7.063], [2.902, 4.169, 6.207], [2.411, 9.718, 8.802], [6.315, 6.384, 10.171], [6.595, 4.036, 5.547], [7.066, 5.768, 12.747], [0.008, 2.388, 7.099], [8.97, 9.714, 13.217], [6.982, 8.23, 12.117], [2.876, 4.283, 11.757], [1.922, 6.566, 11.954], [0.559, 6.25, 8.914], [9.084, 4.483, 6.146], [7.574, 9.712, 12.363], [1.488, 8.949, 7.717], [4.594, 3.75, 10.009], [8.576, 0.774, 6.566], [6.12, 1.372, 5.884], [6.996, 5.216, 7.847], [7.029, 0.372, 6.82], [1.848, 5.234, 11.005], [2.605, 8.134, 6.831], [6.599, 0.377, 8.444], [6.583, 7.89, 6.374], [3.673, 5.842, 13.473], [3.212, 5.287, 19.373], [6.881, 5.621, 23.244], [1.962, 0.373, 21.438], [9.924, 3.763, 16.018], [3.073, 9.12, 21.72], [9.857, 6.218, 12.611], [9.739, 3.871, 21.239], [8.18, 7.61, 17.585], [1.967, 6.067, 18.034], [3.178, 9.31, 19.597], [9.716, 3.991, 19.208], [4.439, 2.123, 23.208], [2.04, 1.867, 17.905], [0.487, 0.369, 22.825], [4.492, 0.374, 21.244], [9.688, 2.122, 23.199], [3.076, 2.122, 21.728], [8.323, 5.62, 21.716], [9.686, 5.625, 23.195], [6.883, 9.116, 23.244], [0.449, 3.102, 17.808], [1.63, 2.121, 23.252], [5.738, 0.367, 22.829], [4.49, 3.87, 21.244], [0.795, 0.307, 18.444], [5.327, 9.879, 15.652], [7.209, 3.868, 21.437], [6.988, 9.238, 16.952], [5.736, 7.368, 22.822], [8.97, 2.064, 19.519], [5.737, 3.869, 22.83], [8.325, 2.12, 21.722], [8.345, 5.626, 19.575], [5.929, 4.865, 18.07], [1.96, 3.871, 21.438], [4.242, 1.954, 12.04], [3.044, 2.15, 19.581], [9.737, 7.369, 21.233], [7.209, 0.369, 21.434], [0.459, 5.608, 19.332], [8.949, 9.197, 19.636], [6.678, 4.239, 13.942], [0.484, 3.87, 22.827], [4.687, 0.374, 19.192], [3.073, 5.622, 21.722], [1.629, 5.623, 23.246], [9.741, 0.374, 21.237], [4.712, 6.855, 12.15], [4.487, 7.368, 21.238], [6.882, 2.117, 23.248], [4.585, 3.755, 19.005], [5.642, 2.07, 19.049], [3.103, 7.529, 17.298], [2.239, 9.197, 17.904], [2.889, 4.272, 14.667], [0.462, 4.14, 14.412], [4.183, 7.555, 14.73], [6.032, 9.604, 18.504], [0.484, 7.37, 22.819], [0.724, 7.838, 18.181], [1.956, 7.371, 21.427], [4.44, 9.118, 23.194], [8.323, 9.119, 21.714], [7.376, 5.756, 17.209], [3.543, 3.242, 17.219], [7.207, 7.37, 21.427], [1.631, 9.117, 23.244], [9.553, 7.33, 19.157], [9.688, 9.121, 23.19], [4.438, 5.623, 23.2], [8.721, 10.566, 17.515], [6.207, 7.318, 16.144], [7.438, 0.49, 15.737], [3.892, 9.303, 14.844], [9.197, 4.938, 17.454], [8.554, 0.895, 16.436], [3.434, 0.382, 17.581], [5.226, 6.865, 15.34], [2.212, 1.659, 15.497], [7.89, 4.622, 15.48], [4.063, 10.176, 13.345], [5.25, 2.376, 14.872], [6.016, 0.753, 14.702], [1.3, 5.082, 16.378], [1.77, 0.461, 14.928], [9.587, 0.355, 19.209], [1.544, 4.861, 14.977], [2.276, 9.762, 15.44], [9.296, 1.913, 15.997], [5.225, 5.554, 14.916], [3.629, 2.86, 15.49]]}, "run_times": ["melt and quench of 2 cells with the learned potential PET-MAD, 64 runs (164 atoms): 2,103 to 6,297 s each on 4 vCPUs (AMD EPYC, Intel Xeon).", "r²SCAN relaxation, 128 runs (164 atoms): 118 to 925 s each on 16 vCPUs (AMD EPYC, Intel Xeon).", "HSE06 single point, 4 runs (164 atoms): 369 to 558 s each on 16 vCPUs (AMD EPYC)."]}